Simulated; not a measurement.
{"formula": "HgTi(AsO4)2", "space_group": "C2/m", "property": "band gap", "method": {"name": "HSE06, without phonons or spin–orbit coupling, but for the values that name the coupling", "program": "dft"}, "notes": ["The change that spin–orbit coupling makes to the gap is from HSE06 made self-consistent with it.", "Coordinates of k are in the reciprocal axes of the conventional cell."], "structure": {"cell": {"a": 8.522, "b": 5.489, "c": 7.468, "beta": 97.95}, "sites": [["Hg", "2a", 0, 0, 0], ["Ti", "2c", 0, 0, 0.5], ["As", "4i", 0.3324, 0, 0.2895], ["O", "4i", 0.2129, 0, 0.4498], ["O", "4i", 0.2388, 0, 0.0755], ["O", "8j", 0.0497, 0.2511, 0.6883]], "relaxed_in": "r²SCAN", "starting_structure": "a calculated one, made by putting other elements into a structure from the Materials Project or the Crystallography Open Database and relaxing it with the learned potential PET-OMat"}, "values": {"band_gap_eV": 4.13, "gap_type": "direct", "valence_top_at": "zone-boundary point k = (1, 0, 0)", "conduction_bottom_at": "zone-boundary point k = (1, 0, 0)", "least_direct_gap_eV": 4.13, "band_gap_with_spin_orbit_eV": 4.12, "least_direct_gap_with_spin_orbit_eV": 4.12}, "ground_state": {"method": "r²SCAN", "program": "dft", "energy_above_hull_meV_per_atom": 0, "band_gap_eV": 2.8, "band_gap_with_spin_orbit_eV": 2.79, "magnetic_order": "none"}, "notes_on_the_results": {"on_the_method": {"known_error": "In our tests on 35 oxides of early transition metals to which it gave over 4 eV, HSE06's gap was always wider than the measured one, mostly an edge of absorption, by 1.0 eV on average."}}, "run_times": {"this_property": ["HSE06 single point with band energies (12 atoms, 63 k-points, bands at 6 k-points): 16 s on 16 vCPUs (AMD EPYC).", "HSE06 single point (12 atoms, 24 k-points): 12 s on 16 vCPUs (Intel Xeon).", "HSE06+SOC single point (12 atoms, 24 k-points): 64 s on 16 vCPUs (Intel Xeon).", "Together these used 25 vCPU-minutes."]}}